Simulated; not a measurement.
{"formula": "Sr2CuCrO3S", "space_group": "P4/nmm", "property": "phonon spectrum", "method": {"name": "harmonic phonons by finite displacements in r²SCAN", "program": "The DFT code for the forces and phonopy 4.13 for the interpolation, with our own scripts for the force constants and sums", "known_error": "In our tests of r²SCAN on magnetic insulators, mostly with a U, the highest optical frequency at Γ, without any longitudinal shift, was typically 1% from the measured one and at worst 35% (17 crystals), and the entropy, which lacks the spins' part, up to 22% too low (4)."}, "notes": ["The force constants are from frozen waves at 6 distinct wavevectors, on a superlattice that is at least 7 Å across.", "Its magnetic state has less symmetry than its space group, as has any distortion that comes with it, which can split modes, and where it makes two kinds of one named point, the softer is listed.", "The LO–TO splitting is from Born charges and ε∞ found by perturbation theory with PBEsol+U, on the crystal as relaxed in PBEsol+U, with a U of 2.8 eV on Cr, so the longitudinal modes and the highest frequency are less sure than the rest.", "The optical frequencies at Γ are without the shift of the longitudinal modes.", "On a superlattice under 10 Å across the displacements may be off by 5% or more, since it has few of the long waves on which they rest.", "The sums over the modes are given whether or not the crystal survives to each temperature, and leave out anharmonicity, thermal expansion and the spins' part.", "An instability between the calculated wavevectors could be missed, as could a weak one to a uniform strain.", "The Debye temperature is that of a Debye spectrum with the same mean frequency, and can lie far from the usual one, which rests on the sound waves.", "The dispersion's lines are in the reciprocal axes of the conventional cell, and run from Γ up to the wave that doubles the primitive cell. A point with * is interpolated, which is least sure for the lowest branches, and can make a real mode imaginary. At ζ = 0 the longitudinal modes have their shift for that direction. On a superlattice under 10 Å across, a low mode with * can be off by half or more, as one was in our test of HfVGe. The moments make some equivalent directions unlike. Each line is only one of those, and its indices don't say which.", "The remaining notes are on the crystal's structure and ground state.", "r²SCAN can choose the wrong magnetic order, or give one to a crystal that really has none."], "caution": "The crystal's structure or ground state is in some doubt; see the notes after the results.", "structure": {"origin_choice": 2, "cell": {"a": 3.901, "c": 15.342}, "sites": [["Sr", "2c", 0.25, 0.25, 0.1855], ["Sr", "2c", 0.25, 0.25, 0.4122], ["Cu", "2a", 0.75, 0.25, 0], ["Cr", "2c", 0.25, 0.25, 0.6945], ["O", "2c", 0.25, 0.25, 0.5719], ["O", "4f", 0.75, 0.25, 0.2895], ["S", "2c", 0.25, 0.25, 0.9087]], "relaxed_in": "r²SCAN", "starting_structure": "a calculated one from the Materials Project"}, "values": {"has_imaginary_modes": false, "highest_frequency_cm-1": 717, "optical_frequencies_at_gamma_cm-1": [60, 60, 61, 61, 84, 84, 87, 96, 106, 106, 116, 116, 120, 166, 166, 168, 177, 177, 182, 182, 193, 200, 210, 233, 237, 237, 241, 241, 252, 253, 284, 294, 294, 383, 383, 383, 384, 421, 450, 530, 530, 530, 530, 638, 661], "highest_longitudinal_frequency_at_gamma_cm-1": 695, "frequencies_at_zone_boundary_cm-1": {"Z": [35, 35, 35, 35, 49, 60, 73, 73, 80, 80, 96, 110, 110, 114, 114, 131, 167, 168, 173, 173, 179, 184, 184, 199, 202, 237, 237, 238, 241, 241, 244, 252, 252, 284, 293, 294, 383, 383, 383, 384, 450, 456, 530, 530, 530, 530, 661, 698], "X": [70, 70, 85, 85, 87, 87, 102, 102, 120, 120, 127, 127, 129, 129, 140, 140, 178, 178, 191, 191, 206, 206, 210, 210, 219, 219, 229, 229, 278, 278, 285, 285, 317, 317, 351, 351, 362, 362, 367, 367, 462, 462, 519, 519, 604, 604, 680, 680], "R": [70, 70, 84, 84, 87, 87, 102, 102, 121, 121, 127, 127, 129, 129, 140, 140, 177, 177, 191, 191, 210, 210, 211, 211, 218, 218, 225, 225, 278, 278, 285, 285, 317, 317, 351, 351, 362, 362, 367, 367, 462, 462, 519, 519, 604, 604, 680, 680], "M": [77, 77, 85, 85, 90, 90, 116, 116, 128, 128, 133, 133, 140, 140, 148, 148, 164, 164, 170, 170, 208, 208, 216, 216, 226, 226, 253, 253, 259, 259, 284, 284, 322, 322, 330, 330, 388, 388, 393, 393, 479, 479, 566, 566, 600, 600, 717, 717], "A": [77, 77, 85, 85, 90, 90, 116, 116, 128, 128, 133, 133, 140, 140, 148, 148, 164, 164, 171, 171, 208, 208, 214, 214, 226, 226, 254, 254, 259, 259, 284, 284, 322, 322, 330, 330, 388, 388, 393, 393, 479, 479, 566, 566, 600, 600, 717, 717]}, "dispersion_cm-1": {"(ζ, 0, 0)": {"ζ = 0": [0, 0, 0, 60, 60, 61, 61, 84, 84, 87, 96, 106, 109, 116, 116, 119, 166, 168, 171, 177, 177, 182, 193, 200, 210, 222, 233, 237, 241, 241, 241, 252, 253, 284, 294, 294, 383, 383, 384, 421, 426, 450, 530, 530, 530, 608, 638, 661], "ζ = 1/4*": [55, 69, 70, 74, 78, 82, 90, 91, 99, 99, 115, 115, 121, 132, 143, 144, 161, 167, 177, 184, 188, 191, 203, 206, 216, 218, 232, 243, 254, 263, 267, 277, 280, 281, 319, 320, 375, 375, 398, 406, 428, 444, 524, 524, 569, 624, 655, 661], "ζ = 1/2": [70, 70, 85, 85, 87, 87, 102, 102, 120, 120, 127, 127, 129, 129, 140, 140, 178, 178, 191, 191, 206, 206, 210, 210, 219, 219, 229, 229, 278, 278, 285, 285, 317, 317, 351, 351, 362, 362, 367, 367, 462, 462, 519, 519, 604, 604, 680, 680]}, "(ζ, ζ, 0)": {"ζ = 0": [0, 0, 0, 60, 60, 61, 61, 84, 84, 87, 96, 106, 109, 116, 116, 119, 166, 168, 171, 177, 177, 182, 193, 200, 210, 222, 233, 237, 241, 241, 241, 252, 253, 284, 294, 294, 383, 383, 384, 421, 426, 450, 530, 530, 530, 608, 638, 661], "ζ = 1/4*": [69, 75, 77, 84, 88, 89, 96, 98, 98, 109, 115, 126, 129, 140, 146, 148, 154, 156, 172, 195, 200, 209, 214, 217, 219, 226, 245, 259, 261, 271, 272, 273, 310, 314, 317, 322, 354, 356, 375, 379, 450, 457, 546, 546, 579, 612, 672, 675], "ζ = 1/2": [77, 77, 85, 85, 90, 90, 116, 116, 128, 128, 133, 133, 140, 140, 148, 148, 164, 164, 170, 170, 208, 208, 216, 216, 226, 226, 253, 253, 259, 259, 284, 284, 322, 322, 330, 330, 388, 388, 393, 393, 479, 479, 566, 566, 600, 600, 717, 717]}, "(0, 0, ζ)": {"ζ = 0": [0, 0, 0, 60, 60, 61, 61, 84, 84, 90, 96, 106, 106, 116, 116, 119, 166, 166, 175, 177, 177, 182, 182, 200, 210, 229, 237, 237, 241, 241, 245, 252, 253, 284, 294, 294, 383, 383, 383, 384, 450, 452, 530, 530, 530, 530, 661, 695], "ζ = 1/4*": [18, 18, 27, 49, 49, 69, 69, 78, 82, 82, 96, 108, 108, 115, 115, 126, 166, 167, 175, 175, 177, 183, 183, 200, 205, 234, 237, 237, 241, 241, 245, 252, 253, 284, 293, 294, 383, 383, 383, 384, 450, 455, 530, 530, 530, 530, 661, 697], "ζ = 1/2": [35, 35, 35, 35, 49, 60, 73, 73, 80, 80, 96, 110, 110, 114, 114, 131, 167, 168, 173, 173, 179, 184, 184, 199, 202, 237, 237, 238, 241, 241, 244, 252, 252, 284, 293, 294, 383, 383, 383, 384, 450, 456, 530, 530, 530, 530, 661, 698]}}, "density_of_states": {"bin_width_cm-1": 40, "percent_of_modes": [0, 6, 15, 13, 9, 13, 9, 6, 5, 6, 2, 3, 0, 4, 2, 2, 2, 2]}, "mean_frequency_cm-1": 261, "mean_frequency_by_element_cm-1": {"Sr": 143, "Cu": 93, "Cr": 309, "O": 391, "S": 227}, "debye_temperature_of_the_mean_frequency_K": 500, "widest_gap_cm-1": 40, "branch_groups": [{"branches": 42, "range_cm-1": [0, 479], "kinetic_energy_percent": {"O": 30, "Sr": 29, "Cu": 14, "S": 14, "Cr": 13}}, {"branches": 4, "range_cm-1": [519, 625], "kinetic_energy_percent": {"O": 88, "Cr": 12}}, {"branches": 2, "range_cm-1": [638, 717], "kinetic_energy_percent": {"O": 94}}], "zero_point_energy_meV_per_atom": 48.5, "vibrational_free_energy_meV_per_atom": {"50 K": 48, "100 K": 46, "200 K": 32, "298 K": 9, "600 K": -101, "1000 K": -304}, "vibrational_entropy_J_per_K_mol_atoms": {"50 K": 2.2, "100 K": 7.8, "200 K": 18.3, "298 K": 26.3, "600 K": 42.2, "1000 K": 54.6}, "isochoric_heat_capacity_J_per_K_mol_atoms": {"50 K": 4.9, "100 K": 11.6, "200 K": 18.4, "298 K": 21.3, "600 K": 23.9, "1000 K": 24.5}, "isochoric_specific_heat_at_298_K_J_per_g_K": 0.46, "mean_on_site_force_constant_N_per_m": {"Sr": 120, "Cu": 38, "Cr": 345, "O": 170, "S": 104}, "rms_displacement_along_one_axis_at_298_K_Å": {"Sr": 0.076, "Cu": 0.131, "Cr": 0.061, "O": 0.085, "S": 0.087}, "rms_displacement_along_one_axis_at_0_K_Å": {"Sr": 0.039, "Cu": 0.056, "Cr": 0.037, "O": 0.058, "S": 0.051}, "rms_displacement_by_axis_at_298_K_Å": {"Sr": {"c": 0.074, "perpendicular to c": 0.078}, "Cu": {"c": 0.124, "perpendicular to c": 0.135}, "Cr": {"c": 0.071, "perpendicular to c": 0.055}, "O": {"c": 0.088, "perpendicular to c": 0.083}, "S": {"c": 0.093, "perpendicular to c": 0.085}}}, "ground_state": {"method": "r²SCAN", "program": "dft", "energy_above_hull_meV_per_atom": 25, "magnetic_order": "antiferromagnetic"}, "notes_on_the_results": {"notes": ["The zone's boundary is listed only where a wave doubles the cell. The softest mode there has 61% of its kinetic energy on Sr, 18% on Cr and 16% on O, and moves the atoms mostly perpendicular to c.", "The forces are those of its calculated antiferromagnetic order at 0 K.", "The remaining notes are on the crystal's structure and ground state.", "Without a U, the gap in r²SCAN of a compound with moments on an open d shell can be several times too narrow."]}, "run_times": {"this_property": ["r²SCAN single point, 65 runs (spin-polarised): from 35 s (32 atoms, 60 k-points) to 3.7 min (64 atoms, 30 k-points) on 16 vCPUs, summing to 1.9 h.", "PBEsol+U single point (32 atoms, 18 k-points, spin-polarised): 28 s on 4 vCPUs (AMD EPYC).", "PBEsol+U single point (32 atoms, 100 k-points, spin-polarised): 29 s on 16 vCPUs (AMD EPYC).", "PBEsol+U relaxation (32 atoms, 18 k-points, spin-polarised, 7 steps): 13 s on 16 vCPUs (AMD EPYC).", "PBEsol+U single point with band energies, 4 runs (32 atoms, 100 k-points, spin-polarised): from 22 s (bands at 5 k-points) to 47 s (bands at 47 k-points) on 16 vCPUs, summing to 2.1 min.", "PBEsol+U DFPT permittivity and Born charges with their ground state (32 atoms, 32 k-points, further k-points of its own for the field's response, spin-polarised): 1.7 min on 16 vCPUs (AMD EPYC).", "phonopy, phonon spectrum and thermal properties from given force constants (16 atoms): 5 s on 4 vCPUs (Intel Xeon).", "phonopy, phonon density of states from given force constants (16 atoms): 3 s on 4 vCPUs (Intel Xeon).", "phonopy, phonon dispersion from given force constants (16 atoms): 3 s on 4 vCPUs (Intel Xeon).", "Together these used 31 vCPU-hours."]}}